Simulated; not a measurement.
{"material": "amorphous Zr₀.₉Al₀.₁O₁.₉₅ on AlGaAs₂", "family": "amorphous insulators on silicon, germanium and other cubic channels", "design": {"channel": "AlGaAs2", "host": "Zr", "guest": "Al", "share": 0.1, "nitrogen": 0}, "what": "one cell of amorphous Zr₀.₉Al₀.₁O₁.₉₅", "formula": "Al4Zr31O68", "method": "Quenched from the melt with the learned potential PET-MAD, which also gave the vibrations, and relaxed with its cell in r²SCAN (our DFT code). The gap with vibrations is from one snapshot, so its difference from the gap at rest is noisy. A gap is at Γ. It passes over one filled level for every 20 anions, and up to as many empty ones that are spread over fewer than ten atoms. The optical permittivity is from r²SCAN in VASP.", "check_against_measurements": {"summary": "This method failed its check, against internal photoemission from one group on 12 channels and photoemission from seven groups on silicon. Between channels, a change in the insulator's conduction edge over the channel's valence edge was 0.68 eV off (root mean square), where 0.5 was allowed and predicting no change gives 0.70. A change of insulator was 0.69 eV off for electrons, against 0.64, and 0.87 for holes, against 0.92. Without silica, both were about twice as far off as predicting no change. Against internal photoemission, the conduction edges of insulators other than silica lay 0.5 eV too low on silicon, on average, and 0.5 eV too high on germanium. Barriers for holes were 0.7 eV too high on average, and Al₂O₃'s and HfO₂'s on silicon 0.9 to 2.3 eV too high. Nine of the alloy channels weren't compared, SiGe among them. The channel's gap, which the barrier for electrons subtracts, is unchecked, as are the density, the permittivity and the bonds.", "properties": {}}, "caveats": ["By our own rule, a cell is partly crystallised if its cations' strongest Bragg peak is over half a perfect crystal's. Glassy ones have 0.15 to 0.4 of it, and some lie between.", "The hybrid's gaps of these glasses can miss those of real films by about 2 eV either way. Silica's is 9.9 eV against a measured 8.9 (Afanas'ev and Stesmans, 2000)."], "quench_ps": 13.8, "partly_crystallised": false, "density_g_cm3": 5.123, "optical_permittivity_zz": 4.375, "gap_ev": {"r2scan": 4.307, "hse06": 5.396, "dielectric_dependent_pbe0": 5.959, "dielectric_dependent_pbe0_with_vibrations": 5.606}, "cations": {"Al": {"anions_around": 4.5, "median_bond_angstrom": 1.808}, "Zr": {"anions_around": 6.613, "median_bond_angstrom": 2.136}}, "largest_force_left_ev_angstrom": 0.035, "structure_from_learned_potential": {"lattice_angstrom": [[10.936, 0.0, 0.0], [0.0, 10.936, 0.0], [0.0, 0.0, 10.936]], "sites_fractional": [["Al", 0.0109, 0.9967, 0.4816], ["Zr", 0.5717, 0.6148, 0.2906], ["O", 0.7188, 0.5715, 0.5465], ["O", 0.6556, 0.7896, 0.624], ["O", 0.992, 0.4857, 0.9573], ["O", 0.2594, 0.1088, 0.7477], ["O", 0.9761, 0.02, 0.9638], ["Zr", 0.3156, 0.9105, 0.1051], ["O", 0.9441, 0.2143, 0.1112], ["O", 0.7827, 0.9424, 0.8571], ["Al", 0.2212, 0.0942, 0.3517], ["O", 0.5223, 0.4651, 0.4154], ["Zr", 0.8001, 0.7497, 0.5095], ["O", 0.4634, 0.5525, 0.9102], ["Zr", 0.0462, 0.5459, 0.3351], ["Zr", 0.6091, 0.6133, 0.6944], ["Zr", 0.0257, 0.0327, 0.1559], ["O", 0.3659, 0.5605, 0.299], ["O", 0.2418, 0.7805, 0.684], ["O", 0.9321, 0.1322, 0.5258], ["Zr", 0.4627, 0.8813, 0.3696], ["O", 0.776, 0.3013, 0.6032], ["Zr", 0.7565, 0.0916, 0.4591], ["O", 0.9159, 0.7644, 0.6823], ["O", 0.7225, 0.4826, 0.2913], ["Zr", 0.0796, 0.7041, 0.6028], ["O", 0.8917, 0.7561, 0.0039], ["O", 0.068, 0.0243, 0.3363], ["O", 0.5712, 0.4162, 0.6911], ["O", 0.607, 0.0819, 0.8477], ["O", 0.6863, 0.0463, 0.6239], ["Al", 0.5341, 0.1796, 0.0916], ["O", 0.0634, 0.9753, 0.7465], ["Zr", 0.7937, 0.117, 0.9384], ["O", 0.3506, 0.1979, 0.4097], ["Zr", 0.4581, 0.3852, 0.8342], ["Zr", 0.3552, 0.5842, 0.5025], ["O", 0.3342, 0.7536, 0.9943], ["O", 0.2203, 0.5489, 0.9453], ["O", 0.4844, 0.7088, 0.4412], ["O", 0.4302, 0.9299, 0.7787], ["Zr", 0.0981, 0.1236, 0.8558], ["Zr", 0.8072, 0.3364, 0.1827], ["O", 0.8561, 0.9267, 0.4582], ["O", 0.7286, 0.5515, 0.8252], ["O", 0.5914, 0.0229, 0.3615], ["Zr", 0.2957, 0.6764, 0.8255], ["O", 0.1832, 0.6269, 0.4579], ["O", 0.3121, 0.4057, 0.51], ["O", 0.9686, 0.4279, 0.2004], ["O", 0.8583, 0.9643, 0.1851], ["O", 0.9566, 0.4219, 0.4511], ["Zr", 0.3529, 0.3735, 0.3053], ["O", 0.1772, 0.1686, 0.2046], ["Zr", 0.6319, 0.2125, 0.6926], ["Zr", 0.6915, 0.4009, 0.4564], ["O", 0.3265, 0.9841, 0.2862], ["O", 0.9526, 0.6711, 0.2176], ["O", 0.5906, 0.2288, 0.4915], ["Zr", 0.6352, 0.6025, 0.9898], ["O", 0.3869, 0.9424, 0.5211], ["O", 0.449, 0.2095, 0.7122], ["Zr", 0.288, 0.2496, 0.6063], ["O", 0.1357, 0.8875, 0.1282], ["O", 0.4979, 0.2448, 0.235], ["O", 0.1672, 0.5742, 0.7105], ["O", 0.4219, 0.6203, 0.678], ["O", 0.3039, 0.3978, 0.1258], ["Zr", 0.9586, 0.3112, 0.5859], ["Zr", 0.8207, 0.7884, 0.1844], ["Zr", 0.2481, 0.9549, 0.6358], ["O", 0.9539, 0.443, 0.7256], ["O", 0.7735, 0.249, 0.3468], ["O", 0.5219, 0.5363, 0.1304], ["O", 0.7104, 0.7491, 0.3443], ["O", 0.6635, 0.7203, 0.1212], ["O", 0.2993, 0.3795, 0.761], ["O", 0.1043, 0.8762, 0.5316], ["O", 0.1839, 0.1027, 0.519], ["O", 0.6977, 0.1891, 0.0848], ["O", 0.9555, 0.6633, 0.4641], ["Zr", 0.9542, 0.8576, 0.8446], ["Zr", 0.6181, 0.9058, 0.7668], ["Al", 0.505, 0.161, 0.3727], ["Zr", 0.0453, 0.6477, 0.0364], ["O", 0.1633, 0.6042, 0.1745], ["O", 0.6025, 0.7406, 0.8507], ["O", 0.1465, 0.2852, 0.9476], ["O", 0.1011, 0.7474, 0.8865], ["O", 0.1685, 0.3896, 0.3145], ["O", 0.4628, 0.2543, 0.9644], ["Zr", 0.4047, 0.0857, 0.8756], ["Zr", 0.117, 0.3267, 0.1344], ["O", 0.429, 0.7795, 0.2128], ["O", 0.7513, 0.4524, 0.038], ["Zr", 0.3369, 0.5871, 0.1058], ["O", 0.7049, 0.2808, 0.8519], ["Zr", 0.1228, 0.4293, 0.8191], ["Zr", 0.8363, 0.4109, 0.8673], ["O", 0.9209, 0.2173, 0.8432], ["O", 0.463, 0.0342, 0.0587], ["O", 0.2428, 0.036, 0.9647], ["O", 0.1145, 0.2764, 0.6854]]}, "structure_after_r2scan": {"lattice_angstrom": [[10.888, 0.028, -0.285], [0.028, 10.982, 0.079], [-0.285, 0.079, 10.916]], "sites_fractional": [["Al", 0.0293, 0.0001, 0.4956], ["Zr", 0.5588, 0.611, 0.2776], ["O", 0.7167, 0.5742, 0.5407], ["O", 0.6615, 0.795, 0.6218], ["O", 0.9996, 0.4625, 0.9616], ["O", 0.2786, 0.1006, 0.7429], ["O", 0.0014, 0.0302, 0.9588], ["Zr", 0.3302, 0.9107, 0.1074], ["O", 0.9376, 0.2139, 0.1144], ["O", 0.8044, 0.9298, 0.868], ["Al", 0.2305, 0.0845, 0.3526], ["O", 0.5122, 0.4446, 0.3973], ["Zr", 0.8024, 0.7453, 0.5119], ["O", 0.494, 0.5625, 0.8633], ["Zr", 0.0483, 0.5482, 0.3421], ["Zr", 0.6003, 0.6245, 0.692], ["Zr", 0.0365, 0.0345, 0.1596], ["O", 0.3561, 0.5552, 0.2957], ["O", 0.2017, 0.8073, 0.7477], ["O", 0.9414, 0.1384, 0.5187], ["Zr", 0.4825, 0.8679, 0.3786], ["O", 0.7772, 0.3148, 0.6118], ["Zr", 0.7651, 0.0876, 0.4612], ["O", 0.9287, 0.7692, 0.6767], ["O", 0.712, 0.4835, 0.2863], ["Zr", 0.0912, 0.7031, 0.5993], ["O", 0.8205, 0.71, 0.0228], ["O", 0.0717, 0.0162, 0.3402], ["O", 0.5152, 0.467, 0.6383], ["O", 0.6294, 0.084, 0.8573], ["O", 0.7123, 0.0423, 0.6321], ["Al", 0.533, 0.1843, 0.0965], ["O", 0.0507, 0.9998, 0.7234], ["Zr", 0.8067, 0.095, 0.9721], ["O", 0.3545, 0.191, 0.4156], ["Zr", 0.4689, 0.3859, 0.828], ["Zr", 0.3747, 0.5623, 0.5088], ["O", 0.335, 0.7514, 0.9967], ["O", 0.2563, 0.5316, 0.9338], ["O", 0.4935, 0.6884, 0.4417], ["O", 0.4493, 0.9349, 0.7715], ["Zr", 0.1243, 0.1192, 0.8501], ["Zr", 0.7976, 0.3411, 0.1854], ["O", 0.8682, 0.9272, 0.4596], ["O", 0.7389, 0.5643, 0.8111], ["O", 0.6002, 0.0201, 0.3672], ["Zr", 0.3116, 0.6737, 0.8253], ["O", 0.1904, 0.6165, 0.4656], ["O", 0.2987, 0.3935, 0.5005], ["O", 0.9548, 0.4431, 0.1932], ["O", 0.8524, 0.969, 0.1407], ["O", 0.9602, 0.4224, 0.4493], ["Zr", 0.3442, 0.3646, 0.3041], ["O", 0.1759, 0.1687, 0.2074], ["Zr", 0.6518, 0.2048, 0.6984], ["Zr", 0.6838, 0.4031, 0.4571], ["O", 0.3477, 0.9881, 0.2895], ["O", 0.9376, 0.6881, 0.2347], ["O", 0.5988, 0.2191, 0.4991], ["Zr", 0.6464, 0.6171, 0.9872], ["O", 0.4014, 0.9224, 0.5241], ["O", 0.4662, 0.2141, 0.7096], ["Zr", 0.2923, 0.2445, 0.6054], ["O", 0.1545, 0.9034, 0.1345], ["O", 0.4919, 0.2388, 0.2385], ["O", 0.171, 0.5798, 0.7188], ["O", 0.4023, 0.6749, 0.6627], ["O", 0.2878, 0.3942, 0.1272], ["Zr", 0.9595, 0.3127, 0.5853], ["Zr", 0.7972, 0.7972, 0.1887], ["Zr", 0.2725, 0.9419, 0.6408], ["O", 0.9601, 0.4344, 0.7315], ["O", 0.7705, 0.254, 0.3515], ["O", 0.5042, 0.5443, 0.1084], ["O", 0.695, 0.7676, 0.3497], ["O", 0.6347, 0.7237, 0.1359], ["O", 0.3016, 0.3708, 0.7509], ["O", 0.1278, 0.869, 0.53], ["O", 0.1929, 0.0899, 0.5208], ["O", 0.6947, 0.1999, 0.0866], ["O", 0.9571, 0.6574, 0.4711], ["Zr", 0.9747, 0.8675, 0.8289], ["Zr", 0.6392, 0.9085, 0.766], ["Al", 0.5061, 0.1531, 0.377], ["Zr", 0.9848, 0.6227, 0.0557], ["O", 0.1398, 0.5991, 0.1681], ["O", 0.61, 0.754, 0.8534], ["O", 0.1392, 0.2754, 0.9452], ["O", 0.0505, 0.7371, 0.9354], ["O", 0.1552, 0.3873, 0.3087], ["O", 0.4588, 0.2547, 0.9638], ["Zr", 0.4265, 0.0838, 0.8748], ["Zr", 0.102, 0.3329, 0.1314], ["O", 0.4241, 0.7761, 0.224], ["O", 0.752, 0.455, 0.0295], ["Zr", 0.315, 0.5888, 0.1097], ["O", 0.6492, 0.3412, 0.8216], ["Zr", 0.1331, 0.4252, 0.8213], ["Zr", 0.827, 0.4099, 0.859], ["O", 0.8506, 0.2165, 0.8455], ["O", 0.4801, 0.0332, 0.0611], ["O", 0.2631, 0.0294, 0.9546], ["O", 0.1147, 0.2635, 0.6902]]}, "run_times": ["r²SCAN and HSE06 on the channel's crystal in our DFT code (8 atoms): 41 s on 16 vCPUs (AMD EPYC).", "melt, quench and vibrations of the glass with PET-MAD, 6 runs (103 atoms): 2,084 to 2,220 s each on 4 vCPUs (AMD EPYC).", "r²SCAN relaxation of the glass in our DFT code, 6 runs (103 atoms): 127 to 911 s each on 16 vCPUs (AMD EPYC, Intel Xeon).", "levels of the glass in our DFT code, once with HSE06 and twice with dielectric-dependent PBE0, 6 runs (103 atoms): 203 to 425 s each on 16 vCPUs (AMD EPYC, Intel Xeon).", "melt and quench of the insulator on the channel with PET-MAD, 10 runs (227 atoms): 588 to 1,374 s each on 16 vCPUs (AMD EPYC, Intel Xeon).", "r²SCAN relaxation of the stack in our DFT code, 10 runs (227 atoms): 173 to 424 s each on 16 vCPUs (AMD EPYC, Intel Xeon)."]}